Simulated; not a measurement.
{"material": "amorphous SiO₂/largely crystalline HfO₂ with an oxide layer of Li, at 10.9×10¹⁴ cations/cm²", "family": "thinner and thicker dipole layers between amorphous silica and largely crystalline hafnia", "design": {"dopant": "Li", "codopant": null, "share": 50, "cations": 12}, "added_cations_1e14_per_cm2": {"Li": 10.88}, "method": "Learned potentials made this structure. NEP89 quenched the two films, and PET-MAD relaxed them, and then, with every mass set to 25 u, melted the middle of the stack at 5000 K, held it at 3200 K for 4.5 ps, cooled it to 1400 K in 9 ps and then to 100 K, and relaxed it. r²SCAN at 500 eV (PAW, Γ point, dipole correction) then relaxed it for up to 12 steps, towards 0.12 eV/Å. Atoms tagged 0 stayed where the potentials put them, and those tagged 2 moved as one body. The undoped stacks' and crystalline oxides' values were calculated beforehand in the DFT code, with the same PAW files. A threshold shift is the vacuum step of a blank, which is the same stack with a layer of HfO₂, less this stack's. The blank's layer has as many cations as this one. What HSE06 adds to the blank is taken from a blank with eight. No cell was tested for whether bonds still join the silica to the hafnia.", "check_against_measurements": "At this dose the method failed its check. With La, Al and Y, mean shifts from the blank were 0.37 V off, where predicting no shift gives 0.29, though the three came out in the measured order. From the stack with no layer, which wasn't the check's zero, they were 0.20 V off. The measured values were interpolated or scaled from other doses, and the other elements and quantities are unchecked at this one. No measured shift was compared for Li.", "limits": "There is no silicon channel, gate metal or fixed charge, and the layer was put at the interface by hand. The potentials have no explicit long-range electrostatics. PET-MAD's energies favour large dipoles more than r²SCAN's do, so it probably exaggerates differences between layers. The slab's free faces can set its gap. The melt's height is fixed by an assumed volume for each oxide, which the added thickness mostly repeats.", "note": "This is one small glass. Its step scatters from glass to glass by 0.6 to 1.2 V, depending on the layer, so only the mean of many is a prediction. A state's shares are as the DFT code divides it among the atoms, and another division would give other shares.", "zero_of_the_shifts": "The blank only adds HfO₂ to HfO₂, which should shift nothing, yet its vacuum step lies 0.41 ± 0.05 V from that of the stack with no layer, for an unknown cause. So the zero of these shifts is unsure by about that much, and those from the blank were mostly more negative than the measured ones.", "threshold_shift_of_all_cells_V": {"mean": -1.073, "standard_error": 0.085, "cells": 125, "mean_from_the_stack_with_no_layer": -0.671}, "r2SCAN": {"vacuum_step_hafnia_less_silica_eV": -0.244, "slab_gap_eV": 4.007, "highest_filled_state_shares": {"O": 0.92, "Si": 0.01, "Hf": 0.04, "Li": 0.03}, "lowest_empty_state_shares": {"O": 0.67, "Si": 0.24, "Hf": 0.04, "Li": 0.05}, "threshold_shift_V": -1.56, "largest_force_left_eV_per_angstrom": 0.028, "dopants": {"Li": {"effective_coordination_number": 3.17, "oxygen_bond_angstrom": 1.949, "share_of_its_oxygens_on_Si": 0.62, "share_of_its_oxygens_on_Hf": 0.74}}, "Si_O_Si_bridges": 39, "oxygens_on_one_Si": 19, "O_O_bonds": 0}, "structure_from_the_learned_potentials": {"cell_angstrom": [10.5, 10.5, 28.0], "elements": "O O Si O O O O O O Si Si O Si Si Si O O O Si O O O Si O O O Si Si O O Si O O O Si O Si O O Si O O O O O Si O Si O Si Si O O Si Si Si O O O O O Si O O O O Si Si O O O O Hf Hf O Hf O O Hf O Hf O O Hf Hf O Hf O Hf O O O O O O Hf O O O O O Hf O Hf O O Hf Hf O O Hf O O O O O O O O O Hf O O O O Hf O O Hf Hf Hf O O Hf O Hf Hf O O O O O Hf O Li Li Li O Li O O Li Li O Li O Li O Li Li Li Li", "tags": "100001000111110101000100000111101001000111011101100111001001000100101010111212121111222121222211111122111121212122212122121122121111222222221122111111111111111111", "positions_angstrom": [[4.84, 4.401, 10.032], [2.27, 1.735, 8.416], [4.449, 5.534, 6.219], [8.019, 7.15, 5.226], [8.524, 3.012, 6.451], [9.966, 5.599, 10.305], [5.318, 6.712, 5.478], [0.569, 9.319, 8.666], [6.514, 10.289, 7.716], [2.957, 0.755, 9.66], [2.67, 7.056, 12.063], [7.807, 3.523, 13.738], [9.538, 4.882, 18.109], [2.484, 10.142, 12.467], [6.81, 8.898, 8.534], [9.85, 9.739, 15.613], [5.598, 1.404, 5.853], [8.351, 9.017, 9.17], [6.651, 0.181, 6.118], [6.735, 7.722, 7.424], [9.37, 0.597, 7.87], [5.712, 8.725, 9.647], [8.494, 4.187, 7.563], [1.124, 5.967, 8.342], [9.398, 8.479, 6.917], [2.342, 7.92, 7.195], [1.857, 1.486, 6.828], [10.005, 3.913, 10.169], [4.265, 1.417, 10.267], [6.086, 4.495, 12.144], [0.317, 6.335, 13.734], [7.057, 4.287, 8.264], [3.431, 4.181, 12.067], [2.818, 5.676, 6.125], [5.484, 4.293, 8.608], [3.102, 6.369, 13.519], [4.62, 2.615, 6.351], [8.17, 0.663, 5.681], [8.886, 5.684, 7.147], [6.261, 4.126, 13.725], [2.923, 8.662, 11.955], [9.975, 2.263, 14.017], [1.88, 10.378, 6.597], [7.168, 7.094, 11.775], [1.18, 3.993, 10.166], [1.095, 5.645, 9.897], [4.791, 5.529, 7.814], [4.71, 5.033, 11.525], [0.98, 7.017, 12.419], [1.972, 9.331, 7.83], [1.638, 6.504, 6.875], [9.349, 3.201, 11.444], [9.766, 5.634, 16.666], [8.843, 2.547, 12.914], [9.27, 1.555, 6.547], [6.573, 7.714, 5.804], [2.268, 6.53, 10.479], [0.367, 1.914, 6.27], [4.869, 4.063, 5.619], [0.523, 7.426, 14.923], [4.868, 2.918, 7.953], [9.285, 6.987, 6.265], [3.149, 9.836, 8.822], [8.174, 1.164, 12.471], [9.59, 3.572, 8.591], [6.321, 9.27, 5.332], [7.366, 10.348, 13.013], [9.541, 9.507, 8.173], [2.091, 0.454, 11.053], [3.066, 2.214, 6.031], [4.39, 6.624, 11.459], [0.346, 6.641, 5.873], [4.874, 5.219, 18.566], [8.597, 2.253, 18.597], [6.126, 9.317, 16.878], [3.18, 0.827, 21.237], [3.111, 0.719, 19.066], [8.43, 9.918, 20.758], [4.329, 6.77, 15.124], [6.679, 7.513, 22.771], [0.807, 1.051, 14.91], [8.533, 8.743, 17.852], [10.069, 6.092, 19.091], [7.445, 7.191, 13.632], [10.18, 6.074, 21.248], [3.176, 4.7, 22.722], [8.433, 3.41, 22.344], [5.064, 3.169, 14.167], [4.931, 8.661, 22.342], [6.558, 6.336, 19.088], [1.431, 7.19, 20.956], [4.929, 1.945, 20.951], [4.93, 7.192, 20.953], [3.178, 9.951, 22.705], [3.508, 4.926, 15.629], [8.005, 10.136, 16.228], [4.644, 0.965, 16.421], [8.357, 9.085, 13.256], [6.23, 5.592, 14.454], [2.24, 2.337, 14.602], [10.178, 7.512, 22.771], [3.18, 6.074, 21.248], [0.878, 8.483, 17.954], [4.875, 1.378, 18.306], [3.73, 0.15, 13.403], [1.356, 0.787, 16.782], [6.679, 6.077, 21.245], [4.778, 9.907, 15.075], [10.184, 2.26, 22.764], [6.124, 10.209, 12.032], [8.43, 8.664, 22.343], [4.672, 3.295, 17.999], [8.435, 4.669, 20.765], [1.434, 1.944, 20.946], [1.426, 9.916, 20.758], [8.023, 7.552, 15.784], [6.682, 9.956, 22.714], [3.547, 8.514, 15.676], [4.935, 9.917, 20.759], [10.185, 4.702, 22.722], [1.295, 10.369, 18.463], [3.18, 2.257, 22.771], [6.745, 1.276, 19.066], [10.158, 0.831, 19.122], [4.926, 4.666, 20.765], [4.929, 3.41, 22.346], [6.827, 0.154, 14.58], [6.68, 4.703, 22.716], [2.755, 4.145, 14.026], [6.844, 7.558, 17.421], [10.031, 7.73, 16.61], [10.345, 3.477, 18.399], [8.429, 7.193, 20.954], [10.182, 0.825, 21.238], [6.68, 2.263, 22.767], [1.43, 8.66, 22.342], [6.68, 0.827, 21.239], [3.182, 7.51, 22.774], [10.179, 9.954, 22.713], [8.431, 1.944, 20.951], [3.192, 5.956, 19.108], [0.86, 4.842, 14.042], [1.433, 3.409, 22.344], [1.43, 4.665, 20.763], [1.48, 6.859, 18.929], [10.235, 8.992, 13.831], [8.899, 8.546, 19.578], [5.22, 6.444, 16.95], [3.152, 3.206, 10.433], [8.41, 1.412, 16.856], [1.172, 10.219, 13.43], [8.736, 6.932, 10.973], [9.419, 4.555, 14.968], [8.047, 4.145, 18.082], [4.36, 2.85, 15.89], [5.643, 8.143, 14.241], [4.863, 1.249, 12.293], [9.215, 6.151, 13.55], [5.639, 0.08, 10.266], [1.343, 3.365, 19.407], [4.265, 7.507, 9.642], [5.789, 8.288, 11.5]]}, "structure_after_r2SCAN": {"cell_angstrom": [10.5, 10.5, 28.0], "elements": "O O Si O O O O O O Si Si O Si Si Si O O O Si O O O Si O O O Si Si O O Si O O O Si O Si O O Si O O O O O Si O Si O Si Si O O Si Si Si O O O O O Si O O O O Si Si O O O O Hf Hf O Hf O O Hf O Hf O O Hf Hf O Hf O Hf O O O O O O Hf O O O O O Hf O Hf O O Hf Hf O O Hf O O O O O O O O O Hf O O O O Hf O O Hf Hf Hf O O Hf O Hf Hf O O O O O Hf O Li Li Li O Li O O Li Li O Li O Li O Li Li Li Li", "tags": "100001000111110101000100000111101001000111011101100111001001000100101010111212121111222121222211111122111121212122212122121122121111222222221122111111111111111111", "positions_angstrom": [[4.834, 4.41, 10.034], [2.27, 1.735, 8.416], [4.449, 5.534, 6.219], [8.019, 7.15, 5.226], [8.524, 3.012, 6.451], [9.996, 5.681, 10.28], [5.318, 6.712, 5.478], [0.569, 9.319, 8.666], [6.514, 10.289, 7.716], [3.011, 0.8, 9.627], [2.738, 7.26, 12.032], [7.751, 3.698, 13.644], [9.752, 5.41, 18.083], [2.57, 10.352, 12.448], [6.81, 8.898, 8.534], [9.902, 10.213, 15.532], [5.598, 1.404, 5.853], [8.341, 9.045, 9.151], [6.651, 0.181, 6.118], [6.735, 7.722, 7.424], [9.37, 0.597, 7.87], [5.735, 8.82, 9.673], [8.494, 4.187, 7.563], [1.124, 5.967, 8.342], [9.398, 8.479, 6.917], [2.342, 7.92, 7.195], [1.857, 1.486, 6.828], [10.046, 4.002, 10.137], [4.358, 1.416, 10.195], [6.072, 4.763, 12.101], [0.414, 6.644, 13.801], [7.057, 4.287, 8.264], [3.402, 4.442, 12.047], [2.818, 5.676, 6.125], [5.484, 4.293, 8.608], [3.272, 6.656, 13.495], [4.62, 2.615, 6.351], [8.17, 0.663, 5.681], [8.886, 5.684, 7.147], [6.279, 4.42, 13.675], [2.99, 8.875, 11.878], [10.032, 2.712, 14.088], [1.88, 10.378, 6.597], [7.269, 7.226, 11.913], [1.222, 4.086, 10.167], [1.124, 5.75, 9.908], [4.791, 5.529, 7.814], [4.694, 5.226, 11.442], [1.089, 7.227, 12.449], [1.972, 9.331, 7.83], [1.638, 6.504, 6.875], [9.38, 3.385, 11.447], [10.159, 6.014, 16.62], [8.902, 2.796, 12.94], [9.27, 1.555, 6.547], [6.573, 7.714, 5.804], [2.232, 6.725, 10.459], [0.367, 1.914, 6.27], [4.869, 4.063, 5.619], [0.539, 7.852, 14.886], [4.868, 2.918, 7.953], [9.285, 6.987, 6.265], [3.149, 9.836, 8.822], [8.457, 1.317, 12.531], [9.59, 3.572, 8.591], [6.321, 9.27, 5.332], [7.509, 10.583, 13.018], [9.541, 9.507, 8.173], [2.14, 0.64, 11.025], [3.066, 2.214, 6.031], [4.393, 6.814, 11.335], [0.346, 6.641, 5.873], [5.008, 5.728, 18.551], [8.749, 2.814, 18.561], [6.263, 9.783, 16.821], [3.336, 1.473, 21.185], [3.231, 1.318, 19.019], [8.585, 10.565, 20.706], [4.426, 7.118, 15.126], [6.834, 8.16, 22.72], [0.859, 1.368, 14.846], [8.659, 9.278, 17.767], [10.179, 6.736, 18.975], [7.556, 7.448, 13.75], [10.335, 6.721, 21.196], [3.331, 5.347, 22.67], [8.589, 4.056, 22.293], [5.042, 3.536, 14.164], [5.087, 9.308, 22.29], [6.686, 6.863, 19.07], [1.587, 7.837, 20.904], [5.084, 2.592, 20.9], [5.086, 7.839, 20.902], [3.333, 10.597, 22.653], [3.644, 5.271, 15.694], [8.13, 10.689, 16.247], [4.797, 1.415, 16.407], [8.44, 9.297, 13.31], [6.298, 5.859, 14.447], [2.283, 2.623, 14.44], [10.334, 8.159, 22.719], [3.336, 6.72, 21.196], [1.005, 9.047, 17.924], [5.027, 1.862, 18.278], [3.847, 0.364, 13.336], [1.448, 1.258, 16.706], [6.835, 6.723, 21.193], [4.903, 10.274, 15.106], [10.339, 2.906, 22.713], [6.317, 10.454, 11.973], [8.586, 9.311, 22.291], [4.867, 3.787, 18.004], [8.59, 5.315, 20.713], [1.59, 2.591, 20.894], [1.581, 10.563, 20.706], [8.196, 7.715, 15.893], [6.838, 10.603, 22.662], [3.656, 8.884, 15.676], [5.091, 10.564, 20.707], [10.34, 5.349, 22.671], [1.43, 10.927, 18.431], [3.336, 2.903, 22.72], [6.917, 1.817, 19.019], [10.293, 1.396, 19.064], [5.081, 5.313, 20.714], [5.085, 4.056, 22.295], [6.938, 0.507, 14.538], [6.836, 5.35, 22.664], [2.916, 4.43, 14.071], [6.976, 8.03, 17.416], [10.164, 8.116, 16.654], [10.521, 4.026, 18.501], [8.584, 7.84, 20.902], [10.337, 1.472, 21.186], [6.835, 2.909, 22.716], [1.586, 9.307, 22.291], [6.835, 1.474, 21.188], [3.338, 8.157, 22.722], [10.335, 10.601, 22.661], [8.587, 2.591, 20.9], [3.35, 6.541, 19.058], [1.033, 5.203, 14.189], [1.588, 4.056, 22.292], [1.586, 5.312, 20.711], [1.668, 7.478, 18.882], [10.29, 9.336, 13.813], [9.051, 9.226, 19.511], [5.382, 6.9, 16.922], [3.099, 3.284, 10.56], [8.568, 1.976, 16.808], [1.268, 10.487, 13.409], [8.91, 6.593, 11.54], [9.924, 4.617, 15.101], [8.252, 4.706, 18.0], [4.642, 3.472, 16.018], [5.785, 8.478, 14.308], [4.971, 1.323, 12.14], [9.338, 6.384, 13.503], [5.809, 0.198, 10.189], [1.598, 4.002, 19.366], [4.073, 8.044, 9.774], [5.97, 8.428, 11.49]]}, "run_times": ["melt and quench of 2 cells with the learned potential PET-MAD, 64 runs (162 atoms): 2,382 to 5,534 s each on 4 vCPUs (AMD EPYC, Intel Xeon).", "r²SCAN relaxation, 125 runs (162 atoms): 84 to 815 s each on 16 vCPUs (AMD EPYC, Intel Xeon).", "HSE06 single point, 4 runs (162 atoms): 413 to 590 s each on 16 vCPUs (AMD EPYC)."]}